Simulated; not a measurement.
{"formula": "Y2Ta4In3C3", "space_group": "C2/c", "property": "Bader charges", "method": {"name": "r²SCAN, with Bader's analysis of the density", "program": "our DFT code", "known_error": "In our tests on over 100 crystals, our DFT code's and VASP's mean charges of an element differed by 0.01 e in the median, and by about 0.3 e at most, in perchlorates, where our DFT code's match a calculation with all the electrons."}, "notes": ["Sites are numbered by element in the order of the structure's list, and are given only where an element's atoms differ by 0.05 e or more.", "A Bader charge is not an oxidation state: in a salt it's usually smaller, and in an alloy it also counts how the atoms share the space.", "Our own script averages the atoms' charges, and gives any maximum of the density on a bond between two like atoms of a non-metal or metalloid to those atoms.", "Electrons between the atoms, as in an electride, count as an atom's unless the density has a maximum there.", "The values leave out spin–orbit coupling."], "structure": {"cell": {"a": 10.022, "b": 5.772, "c": 14.765, "beta": 103.41}, "sites": [["Y", "8f", 0.0403, 0.0783, 0.8908], ["Ta", "8f", 0.1086, 0.401, 0.0725], ["Ta", "8f", 0.233, 0.425, 0.4275], ["In", "4e", 0, 0.4601, 0.25], ["In", "8f", 0.2293, 0.1433, 0.2533], ["C", "4c", 0.25, 0.25, 0], ["C", "8f", 0.0873, 0.2622, 0.5]], "relaxed_in": "r²SCAN", "starting_structure": "a calculated one from the Open Quantum Materials Database"}, "values": {"mean_charges_e": {"Y": 1.65, "Ta": 1.28, "In": -0.78, "C": -2.03}, "charges_of_unlike_sites_e": {"C1": -2.08, "C2": -2.0}, "mean_basin_volumes_Å3": {"Y": 15.2, "Ta": 15.3, "In": 25.5, "C": 13.2}}, "ground_state": {"method": "r²SCAN", "program": "our DFT code", "energy_above_hull_meV_per_atom": 92, "magnetic_order": "none"}, "run_times": {"this_property": ["Our DFT code, r²SCAN single point with Bader charges (24 atoms, 243 k-points): 45 s on 16 vCPUs (Intel Xeon)."]}}